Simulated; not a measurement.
{"formula": "Y3GaS6", "space_group": "Cmc2_1", "property": "point defect", "of": {"defect": "F on S's site", "site": ["S", "8b", 0.1626, 0.03, 0.2928]}, "method": {"name": "r²SCAN supercell at one k-point, searched from several starting structures in PBEsol, corrected for its size, and set against HSE06's band edges", "program": "VASP 6.6.1, with our DFT code for the band edges and the permittivity, and pydefect 0.10.1 for the correction", "known_error": "Twenty donors' levels were 0.15 eV from measured ones on average, but the seven deeper than 0.1 eV were 0.4 off and the worst 1.4; formation energies were 0.5 eV off for Schottky and Frenkel pairs, nearly all in halides, and a like calculation of neutral oxygen vacancies was 0.8 eV off."}, "notes": ["Only the nearest neighbours are listed, so longer bonds may be left out.", "The remaining notes are on the crystal's structure and ground state.", "The gap in r²SCAN is typically 20 to 30% too narrow, by our tests."], "caution": "Some of these results are doubtful; see the notes after them.", "structure": {"cell": {"a": 10.694, "b": 13.287, "c": 6.451}, "sites": [["Y", "4a", 0, 0.0984, 0], ["Y", "8b", 0.185, 0.4002, 0.0875], ["Ga", "4a", 0, 0.2996, 0.6251], ["S", "4a", 0, 0.2832, 0.2758], ["S", "4a", 0, 0.459, 0.7691], ["S", "8b", 0.1626, 0.03, 0.2928], ["S", "8b", 0.1647, 0.2331, 0.8025]], "relaxed_in": "r²SCAN", "starting_structure": "a calculated one from the Materials Project"}, "values": {"stable_charges": null, "transition_levels": null, "formation_energy_with_fermi_level_at_valence_band_top_eV": null, "formation_energy_with_fermi_level_in_mid_gap_eV": null}, "ground_state": {"method": "r²SCAN", "program": "our DFT code", "energy_above_hull_meV_per_atom": 0, "magnetic_order": "none"}, "notes_on_the_results": {"notes": ["Charges from +1 to −1 were calculated, in a supercell of 60 atoms whose images lie 10.7 Å apart. There, at one mean-value k-point, away from Γ, VASP relaxed twelve defect structures with PBEsol, and then, with r²SCAN, the best at each charge that the defect held. A relaxation stops, often at its first step in the second functional, once it is predicted to gain under 4 meV more in the first or 8 meV in the second, and that gain is counted. One that runs out of steps may have up to 50 meV left. The size correction (after Kumagai and Oba) uses a static permittivity of 12.3 to 13.3 by axis. Of three sites it is on the one that is lowest at a charge of +1, by 0.68 and 0.91 eV in PBEsol. Its other charges were started only there, and on another site its levels may differ. Of the four sites that S has, only three were calculated.", "The band edges are HSE06's, by our DFT code, 3.1 eV apart. Aligned by the mean electrostatic potential, HSE06's valence-band top lies 0.39 eV below r²SCAN's, and its conduction-band bottom 0.19 eV above r²SCAN's, whose gap is 2.52 eV with the supercell's settings. Unless it is said below, a deep level stays put while those edges move, so its depth changes by that edge's shift.", "The defect's levels aren't settled, since at a charge of −1 the whole cell rearranged. Started from the same rearrangement, the perfect supercell gains nothing that matters in PBEsol, so the rearrangement is the defect's own, and reaches too far for this cell.", "The study goes on without counting those runs of the defect, so none of the numbers below is settled. That leaves no calculated state at a charge of −1, though one there may be stable. It may lie far lower, so any formation energy below may be far too high, and any charge beyond those that were calculated is a guess. As the Fermi level rises through the gap, the defect's charge goes from +1 to 0. (+1/0) is shallow: no deeper state of its electron was found, and a hydrogen-like model with a calculated band mass of 0.69 free-electron masses binds it by roughly 0.058 eV.", "At a charge of +1, it has 2 Y at 2.23 Å, where S had 4 Y at 2.67 to 2.78 Å (of which 2 Y are now 3.49 Å away), and lies 0.7 Å off the site.", "Formation energy, not settled: 0.47 eV with the Fermi level in mid-gap (−1.08 eV at the valence-band top and 1.96 eV at the conduction-band bottom), under the conditions of growth that favour the defect most, with chemical potentials, counted from the elements at 0 K, of −4.58 eV for F and −1.10 eV for S, in equilibrium with solid Y₂S₃ (structure by analogy), solid GaS from the Materials Project and solid YSF from the Materials Project. Where the energy is below zero, the defect would form until it had moved the Fermi level.", "At a charge of −1 at least one starting structure didn't settle, or rearranged the whole cell, and is left out. At a charge of −1 the extra electrons spread widely from each of the search's usual starting structures that settled in PBEsol, whose conduction band lies too low. So four distorted starting structures were relaxed again at a k-point where that band lies 0.27 eV higher. The lowest structure that kept those electrons localised is the best at that charge back at the usual k-point, but its distortion reaches too far for this cell. A DX centre isn't ruled out.", "These further numbers aren't settled. A state at a charge of −1 isn't counted, since the whole cell rearranged. If it is counted, then by r²SCAN's own states, at +1 and −1, (+1/−1) lies 0.57 eV below the conduction-band bottom."]}, "run_times": {"this_property": ["Our DFT code, r²SCAN single point (20 atoms, 24 k-points): 18 s on 4 vCPUs (AMD EPYC).", "Our DFT code, HSE06 single point with band energies (20 atoms, 36 k-points, bands at 3 k-points): 2.4 min on 32 vCPUs (AMD EPYC).", "Our DFT code, r²SCAN single point with band energies (20 atoms, 54 k-points, bands at 4 k-points): 39 s on 4 vCPUs (AMD EPYC).", "Our DFT code, r²SCAN DFPT Γ-point phonons, permittivity and Born charges with their ground state (20 atoms, 48 k-points, further k-points of its own for the field's response): 91 s on 16 vCPUs (AMD EPYC).", "pydefect, finite-size charge corrections, 13 runs: 2 s each on 4 vCPUs (AMD EPYC), summing to 26 s.", "Its runs, timed or not, include those on the perfect crystal, and any on an element, but not those behind its hull of competing phases."]}}